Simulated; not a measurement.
{"formula": "Li3NiIn2O6", "space_group": "C2/m", "property": "relaxed structure and formation energy", "method": {"name": "r²SCAN+U (U = 2.4 eV on Ni)", "program": "dft", "known_error": "On oxides and halides with a U in our tests, it missed measured formation enthalpies by 0.03 eV per atom and volumes by 1% on average. Its competing phases and elements may have used any of our builds. Put on one zero, their energies agreed within 0.13 meV per atom in nine of ten, but about one magnetic run in fifty ended in another state."}, "notes": ["DFT took every step of the relaxation. No distortion of lower symmetry was looked for, except any that an order of spins or orbitals brings, so the crystal may be unstable against one.", "The hull is built from a list of measured and predicted phases of these elements, in the same method. Most of those were relaxed by a learned potential and then loosely by DFT, which in a few left the potential's cell as it was.", "The energies of the metals with a U, and of O₂, F₂ and Cl₂, each have a shift that is fitted to measured formation enthalpies.", "A label such as Li1 counts that element's sites, in the structure's order.", "The formation energy is relative to bcc Li, Ni's fitted energy, tetragonal In and O₂'s fitted energy.", "Our list of phases has no other structure of this formula, so none was compared.", "Its gap is called direct or indirect in the zone of the magnetic cell, which is twice as large as the crystal's primitive cell and folds its bands.", "In our tests on oxides, the gap in r²SCAN with a U missed measured ones by 0.5 eV on average, and was about as often too wide as too narrow.", "r²SCAN+U can choose the wrong magnetic order, or give one to a crystal that really has none."], "caution": "Some of these results are doubtful; see the notes after them.", "values": {"formation_energy_eV_per_atom": -1.806, "energy_above_hull_meV_per_atom": 47, "band_gap_eV": 0.56, "gap_is_direct": false, "least_direct_gap_eV": 0.77, "density_g_per_cm3": 5.58, "volume_Å3_per_atom": 10.05, "magnetic_order": "antiferromagnetic", "kind_of_order_is_decided_in_this_method": true, "net_moment_μB_per_formula_unit": 0.0, "dimensions_of_bonding": 3, "is_polar": false, "nearest_neighbours_Å": {"Ni–O": 1.9, "Li–O": 2.07, "In–O": 2.15}, "neighbours": {"Li1": "6 O (4 at 2.17 and 2 at 2.32 Å) [LiO₆ octahedron, angles 84 to 96°]", "Li2": "6 O (2 at 2.07, 2 at 2.08 and 2 at 2.45 Å) [LiO₆ octahedron, uneven bonds, angles 82 to 98°]", "Ni": "6 O (2 at 1.90 and 4 at 2.06 Å) [NiO₆ octahedron]", "In": "6 O (2 at 2.15, 2 at 2.18 and 2 at 2.21 Å) [InO₆ octahedron, angles 79 to 95°]", "O1": "1 Ni at 1.90 Å, 3 Li (2 at 2.07 and 1 at 2.32 Å) and 2 In at 2.21 Å", "O2": "1 Ni at 2.06 Å, 3 Li (1 at 2.08, 1 at 2.17 and 1 at 2.45 Å) and 2 In at 2.15 and 2.18 Å"}, "shortest_distances_of_other_pairs_Å": {"Li–Li": 2.73, "Li–Ni": 2.91, "Li–In": 3.02, "In–In": 3.03, "Ni–In": 3.09}, "lowest_mixture_of_other_formulas": [{"formula": "LiInO2", "space_group": "I4_1/amd", "share_of_atoms": 0.667, "formation_energy_eV_per_atom": -2.024, "structure_is_from": "the Materials Project"}, {"formula": "Li2NiO3", "space_group": "C2/m", "share_of_atoms": 0.25, "formation_energy_eV_per_atom": -1.604, "structure_is_from": "the Materials Project"}, {"formula": "NiO", "space_group": "Fm-3m", "share_of_atoms": 0.083, "formation_energy_eV_per_atom": -1.234, "structure_is_from": "the Materials Project"}], "energy_above_that_mixture_meV_per_atom": 47, "lower_form_from_a_second_start": {"space_group": "C2/m", "cell": {"a": 5.344, "b": 9.293, "c": 5.198, "beta": 108.62}, "sites": [["Li", "2a", 0, 0, 0], ["Li", "4g", 0, 0.3686, 0], ["Ni", "2d", 0, 0.5, 0.5], ["In", "4h", 0, 0.1657, 0.5], ["O", "4i", 0.2437, 0, 0.7465], ["O", "8j", 0.2145, 0.3504, 0.7236]]}}, "structure": {"cell": {"a": 5.284, "b": 9.357, "c": 5.135, "beta": 108.2}, "sites": [["Li", "2a", 0, 0, 0], ["Li", "4g", 0, 0.3542, 0], ["Ni", "2d", 0, 0.5, 0.5], ["In", "4h", 0, 0.1703, 0.5], ["O", "4i", 0.272, 0, 0.7217], ["O", "8j", 0.234, 0.3441, 0.7407]], "relaxed_in": "r²SCAN+U (U = 2.4 eV on Ni)", "before_relaxation": {"source": "a calculated one from the Alexandria database", "space_group": "C2/m", "cell": {"a": 5.354, "b": 9.457, "c": 5.218, "beta": 108.37}, "sites": [["Li", "2a", 0, 0, 0], ["Li", "4g", 0, 0.3513, 0], ["Ni", "2d", 0, 0.5, 0.5], ["In", "4h", 0, 0.1703, 0.5], ["O", "4i", 0.2726, 0, 0.7221], ["O", "8j", 0.2359, 0.3437, 0.7416]]}}, "notes_on_the_results": {"notes": ["Through its 6 O, each Li shares edges with 6 Li, 2 Ni and 4 In, and corners with 2 Ni and 4 In. Through its 6 O, Ni shares edges with 6 Li and 6 In, and corners with 6 Li. Through its 6 O, In shares edges with 6 Li, 3 Ni and 3 In, and corners with 6 Li.", "Started from a learned potential's guess instead, DFT relaxes the crystal into another form, with space group C2/m and 10.19 Å³ per atom, which is 9 meV per atom lower, and which the energy above the hull doesn't count. That form is antiferromagnetic, with moments of up to 1.02 μB within atomic spheres.", "Neighbours in that form: Li1 has 6 O (2 at 2.13 and 4 at 2.22 Å) [LiO₆ octahedron, angles 78 to 102°]. Li2 has 6 O (2 at 1.99, 2 at 2.11 and 2 at 2.67 Å) and 1 Li at 2.44 Å [LiO₆ octahedron, uneven bonds, angles 81 to 104°]. Ni has 6 O (4 at 1.94 and 2 at 2.15 Å) [NiO₆ octahedron, uneven bonds]. In has 6 O (2 at 2.15, 2 at 2.18 and 2 at 2.20 Å) [InO₆ octahedron, angles 76 to 97°]. O1 has 3 Li (2 at 1.99 and 1 at 2.13 Å), 1 Ni at 2.15 Å and 2 In at 2.15 Å. O2 has 1 Ni at 1.94 Å, 3 Li (1 at 2.11, 1 at 2.22 and 1 at 2.67 Å) and 2 In at 2.18 and 2.20 Å. The shortest Li–Ni distance is 2.87 Å, Li–In 3.02 Å, In–In 3.08 Å and Ni–In 3.08 Å.", "The other values and the later notes are of the crystal, and not of that form.", "Occupations of the d shells' natural orbitals, out of 1 for each spin, with U = 2.4 eV on Ni: Ni, majority 1.00 × 4, 0.61 and minority 1.00 × 3, 0.34, 0.24.", "The electrons with a U may settle in several states, and this is the lowest that a search found in this cell."]}, "run_times": {"relaxation_and_ground_state": ["The learned potential PET-OMat, first guess at the structure, which DFT may not use (12 atoms): 13 s on 4 vCPUs (AMD EPYC).", "r²SCAN+U single point, 22 runs: from 12 s (12 atoms, 180 k-points, light settings) to 28 s (12 atoms, 192 k-points, spin-polarised, light settings) on 4 vCPUs (Intel Xeon), summing to 6.8 min.", "r²SCAN+U single point, 15 runs (spin-polarised): from 6 s (24 atoms, 90 k-points, light settings) to 26 s (24 atoms, 144 k-points) on 16 vCPUs, summing to 3.2 min.", "r²SCAN+U search for the lowest filling of the orbitals, 6 runs (spin-polarised, light settings): from 9 s (24 atoms, 12 k-points) to 39 s (12 atoms, 3×3×3 k-mesh) on 4 vCPUs (Intel Xeon), summing to 2.0 min.", "r²SCAN+U relaxation, 3 runs (12 atoms, spin-polarised): from 14 s (180 k-points, 7 steps) to 17 s (80 k-points, 7 steps) on 16 vCPUs (Intel Xeon), summing to 47 s.", "r²SCAN+U single point with band energies, 3 runs (24 atoms, 144 k-points, spin-polarised): from 21 s (bands at 10 k-points) to 53 s (bands at 186 k-points) on 16 vCPUs (Intel Xeon), summing to 96 s.", "Together these used 2.1 vCPU-hours."]}}